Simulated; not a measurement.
{"formula": "Ba2Mg3F10", "space_group": "C2/m", "property": "point defect", "of": {"defect": "Ba vacancy", "site": ["Ba", "4i", 0.1143, 0, 0.7203]}, "method": {"name": "HSE06 supercell at one k-point, with the atoms held where r²SCAN left them after a search in PBEsol, and corrected for its size", "program": "VASP 6.6.1, with our DFT code for the band gap and the permittivities, and pydefect 0.10.1 for the correction", "known_error": "This sort of defect wasn't checked systematically, but donors' levels deeper than 0.1 eV were 0.3 eV from measured ones on average, and anion vacancies' 0.5 eV; it binds localised holes less deeply than our study in r²SCAN, by up to 2 eV in the widest gaps."}, "notes": ["Only the nearest neighbours are listed, so longer bonds may be left out.", "The remaining notes are on the crystal's structure and ground state.", "The gap of a halide in r²SCAN is typically 25 to 35% too narrow, by our tests."], "caution": "Some of these results are doubtful; see the notes after them.", "structure": {"cell": {"a": 18.487, "b": 5.931, "c": 7.783, "beta": 112}, "sites": [["Ba", "4i", 0.1143, 0, 0.7203], ["Ba", "4i", 0.2172, 0, 0.3154], ["Mg", "4g", 0, 0.2465, 0], ["Mg", "4i", 0.3227, 0, 0.984], ["Mg", "4i", 0.4262, 0, 0.5456], ["F", "4e", 0.25, 0.25, 0], ["F", "4h", 0, 0.2805, 0.5], ["F", "4i", 0.0168, 0, 0.1801], ["F", "4i", 0.2634, 0, 0.7195], ["F", "4i", 0.3664, 0, 0.2566], ["F", "4i", 0.4781, 0, 0.8179], ["F", "8j", 0.1107, 0.2473, 0.0263], ["F", "8j", 0.148, 0.262, 0.4736]], "relaxed_in": "r²SCAN", "starting_structure": "a calculated one from the Materials Project"}, "values": {"host_band_gap_eV": 9.49, "stable_charges": [0, -2], "further_charges_may_be_stable": true, "transition_levels": [{"charges": "0/-2", "above_valence_band_eV": 1.19, "below_conduction_band_eV": 8.29}]}, "ground_state": {"method": "r²SCAN", "program": "our DFT code", "energy_above_hull_meV_per_atom": 0, "magnetic_order": "none"}, "notes_on_the_results": {"notes": ["Charges from +2 to −2 were calculated, in a supercell of 60 atoms whose images lie 9.7 Å apart. There, at one mean-value k-point, away from Γ, VASP relaxed 51 defect structures with PBEsol, and then, with r²SCAN, the best at each charge that the defect held. A relaxation stops, often at its first step in the second functional, once it is predicted to gain under 4 meV more in the first or 8 meV in the second, and that gain is counted. One that runs out of steps may have up to 50 meV left. The size correction (after Kumagai and Oba) uses a static permittivity of 8.7 to 11.4 by axis. Of two sites it is on the one that is lowest at a charge of −2, by 0.18 eV in PBEsol. Its other charges were started only there, and on another site its levels may differ.", "VASP then ran HSE06 on two of the defect's structures and on the perfect cell, with the atoms held. Those are the states that were stable in r²SCAN or might become so. The valence-band top is the perfect cell's highest level, moved by r²SCAN's step from its k-point to the true top, and the gap of 9.5 eV is HSE06's by our DFT code.", "A hybrid can put a charge's structures and spins in another order than r²SCAN does, and tends to favour bonds between anions. So any other one that r²SCAN had relaxed was to be repeated too, if by r²SCAN's differences of energy it would come within 0.2 eV of being stable in HSE06, within 0.5 eV at a charge that HSE06 hadn't yet run, or within 0.8 eV where it has more such bonds than r²SCAN's choice. That added three runs, at a charge of 0. By those, the charge of 0 comes out stable too. One further state at a charge of +1 was left out, since r²SCAN holds its carriers only loosely. It is probably stable all the same.", "As the Fermi level rises through the gap, the defect's charge seems to go from 0 to −2. (0/−2) lies 1.19 eV above the valence-band top and 8.29 eV below the conduction-band bottom. It takes more than one electron at once, but there the charge −1 lies 0.05 eV higher, so near that a negative U isn't shown. No positive state was found to be stable in the gap.", "Counting from the valence-band top, the study from r²SCAN's energies, in the same gap, has (0/−1) not settled; (−1/−2) at 2.97 eV. That study's energy at a charge of −1 isn't plain r²SCAN's, whose self-interaction tends to spread a carrier. The trapped hole's energy is taken from its orbital, as calculated in the same structure without that carrier.", "At a charge of −2, its 12 nearest F (at first 2.72 to 3.02 Å away) move about 0.15 Å outwards. At a charge of 0, one F atom nearby moves 2.3 Å towards the site, and then has 2 Mg at 1.97 to 2.21 Å and 2 Ba at 2.74 to 2.86 Å, while 2 other F atoms move 1.3 to 1.9 Å, and two F have formed a bond of 1.62 Å.", "At a charge of 0, HSE06 leaves a force of 1.1 eV/Å, net of any in the perfect cell, on an atom, so that state might gain up to some tenths of an eV by relaxing. With self-interaction taken out, the study in r²SCAN traps a hole 2.97 eV from the valence-band top, at a charge of −1. Methods can differ by half an eV or more on such a carrier, even on one structure.", "At a charge of +2 and 0 at least one starting structure didn't settle, or rearranged the whole cell, and is left out. At a charge of 0 or above, the vacancy's holes can bond the anions around it in many ways. So further starting structures brought those anions together, or moved one towards the empty site. The most promising new structures, if any, were also relaxed in r²SCAN, and count where it finds them clearly lower. A still lower one isn't ruled out.", "HSE06 often makes so wide a gap too narrow, by a few tenths of an eV or, in the widest, by over 2 eV, so levels may lie further from one edge or both than is given, and one just inside the true gap may be missed."]}, "run_times": {"this_property": ["Our DFT code, r²SCAN single point (30 atoms, 24 k-points): 8 s on 16 vCPUs (Intel Xeon).", "Our DFT code, HSE06 single point with band energies (30 atoms, 16 k-points, bands at 1 k-point): 2.1 min on 16 vCPUs (AMD EPYC).", "Our DFT code, r²SCAN single point with band energies (30 atoms, 48 k-points, bands at 4 k-points): 13 s on 16 vCPUs (AMD EPYC).", "Our DFT code, r²SCAN DFPT Γ-point phonons, permittivity and Born charges with their ground state (30 atoms, 24 k-points, further k-points of its own for the field's response): 5 s on one H100 GPU.", "pydefect, finite-size charge corrections, 40 runs: 2 to 4 s each on 4 vCPUs, summing to 1.7 min.", "Its runs, timed or not, include those on the perfect crystal, and the semilocal search for the defect's structures."]}}